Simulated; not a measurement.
{"formula": "NaCaCrCl6", "space_group": "P-31c", "property": "band gap", "method": {"name": "HSE06, without phonons or spin–orbit coupling", "program": "dft", "known_error": "In our tests on 44 magnetic insulators of 3d metals, HSE06 missed the measured gap, mostly an edge of absorption, by 0.7 eV on average, and was usually too wide."}, "notes": ["The least direct gap is taken within one spin.", "HSE06's band edges were sought on its k-mesh, at points where the ground state's bands lie at or near their edges, and where its own levels pointed to a narrower gap. So a place that symmetry doesn't fix is usually taken from those bands, and is only rough.", "Excitations within a partly filled d shell can absorb light far below this gap.", "Coordinates of k are in the reciprocal axes of the conventional cell.", "The remaining notes are on the crystal's structure and ground state.", "r²SCAN+U+rVV10 can choose the wrong magnetic order, or give one to a crystal that really has none."], "caution": "The crystal's structure or ground state is in some doubt; see the notes after the results.", "structure": {"cell": {"a": 6.575, "c": 11.657}, "sites": [["Na", "2b", 0, 0, 0], ["Ca", "2c", "1/3", "2/3", 0.25], ["Cr", "2d", "2/3", "1/3", 0.25], ["Cl", "12i", 0.0403, 0.3753, 0.6315]], "relaxed_in": "r²SCAN+U+rVV10 (U = 1 eV on Cr)", "starting_structure": "a calculated one from the Alexandria database"}, "values": {"band_gap_eV": 4.11, "gap_type": "indirect, but nearly direct", "valence_top_at": "Γ", "conduction_bottom_at": "near k = (0.52, −0.26, 0.34)", "least_direct_gap_eV": 4.13, "least_direct_gap_at": "near k = (0.53, −0.27, 0.41)", "sizes_of_the_largest_moments_within_atomic_spheres_μB": {"Cr": 2.77}}, "ground_state": {"method": "r²SCAN+U+rVV10", "program": "dft", "energy_above_hull_meV_per_atom": 21, "band_gap_eV": 2.89, "magnetic_order": "ferromagnetic", "kind_of_order_is_decided_in_this_method": false}, "notes_on_the_results": {"notes": ["Both edges belong to the majority spin.", "The remaining notes are on the crystal's structure and ground state.", "The magnetic order is undecided, since the lowest states are too close to rank with confidence."]}, "run_times": {"this_property": ["HSE06 single point with band energies (18 atoms, 32 k-points, bands at 3 k-points, spin-polarised): 1.9 min on 16 vCPUs (Intel Xeon)."]}}